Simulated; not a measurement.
{"formula": "ScZnGa", "space_group": "P6_3mc", "property": "orbital make-up of the electronic states", "method": {"name": "r²SCAN, with Löwdin's projections of the states", "program": "our DFT code", "known_error": "In our tests on 61 crystals, our DFT code and VASP agreed within 0.05 eV on a centre and 1 point on a share nine times in ten, but another choice of orbitals often changes a share by 10 to 60% of itself, and typically moves a centre by 0.1 eV, or by 0.3 for an early metal's d and 0.7 for a metal's p."}, "notes": ["Our DFT code projects the states on free atoms' orbitals, made orthogonal by Löwdin's method, and our own script averages over energy, so counts and shares are approximate.", "A shell's centre is the mean energy of the middle 80% of its filled states, over all its element's atoms, and its marks are the means around their 10% and 90% points. Its count includes its share of the bonds, so a formally empty shell has one too.", "In our tests against measurement (in arXiv:1505.05245 and arXiv:2007.11150), r²SCAN put the d states of Zn and Cd 1.6 to 3.2 eV too high.", "Energies are from the Fermi level, and states are counted down to −17 eV. A shell may have gaps between its marks, so its centre is a mean and needn't be a level. Weight in a distant band can pull a mark far out, and the centre too.", "Densities of states are of both spins, and are converged to about 5%, except beside narrow peaks and in dips. Those at the Fermi level are averaged over about 0.1 eV, so beside a steep edge they take in its tail.", "The rest of the states lies in shells that aren't named, such as most elements' outer s, or in no orbital, as between the atoms. Most metals' empty p shells aren't projected on, so their neighbours' counts and shares take in part of that weight.", "The d shell of Sc is wide enough to take in part of the neighbours' states, so its weight in the filled states and at the Fermi level can be too high."], "structure": {"cell": {"a": 4.252, "c": 6.652}, "sites": [["Sc", "2a", 0, 0, 0], ["Zn", "2b", "1/3", "2/3", 0.205], ["Ga", "2b", "1/3", "2/3", 0.7871]], "relaxed_in": "r²SCAN", "starting_structure": "a calculated one, made by putting other elements into a structure from the Materials Project or the Crystallography Open Database and relaxing it with the learned potential PET-OMat"}, "values": {"filled_shells": {"Sc 3d": {"electrons_per_atom": 2.0, "centre_eV": -1.92, "lower_mark_eV": -6.0, "upper_mark_eV": -0.4}, "Zn 3d": {"electrons_per_atom": 9.9, "centre_eV": -7.58, "lower_mark_eV": -7.9, "upper_mark_eV": -7.3}, "Ga 4s": {"electrons_per_atom": 1.4, "centre_eV": -6.85, "lower_mark_eV": -8.9, "upper_mark_eV": -3.3}, "Ga 4p": {"electrons_per_atom": 3.1, "centre_eV": -2.52, "lower_mark_eV": -6.2, "upper_mark_eV": -0.8}}, "states_at_the_fermi_level_per_eV_per_atom": 0.15, "mean_states_per_eV_per_atom_in_ranges_from_the_fermi_level": {"−1.5 to 0 eV": 0.5, "−0.3 to 0 eV": 0.17, "0 to 0.3 eV": 0.18, "0 to 1.5 eV": 0.43}, "shares_at_the_fermi_level_percent": {"Sc 3d": 68, "Ga 4p": 19, "Zn 3d": 2, "Ga 4s": 1, "the rest": 11}, "states_at_the_fermi_level_per_eV_per_atom_of_its_element": {"Sc 3d": 0.31, "Zn 3d": 0.007, "Ga 4s": 0.003, "Ga 4p": 0.085}}, "ground_state": {"method": "r²SCAN", "program": "our DFT code", "energy_above_hull_meV_per_atom": 0, "magnetic_order": "none"}, "notes_on_the_results": {"notes": ["Within 1.5 eV of the Fermi level the density of states, per eV and atom and averaged over about 0.1 eV, is highest (0.79) at the lower end of that range. Within 1.5 eV of the Fermi level it is lowest (0.15) at −0.05 eV."]}, "run_times": {"this_property": ["Our DFT code, r²SCAN single point with density of states (6 atoms, 600 k-points, 3,240-point k-mesh for the density of states): 39 s on 4 vCPUs (AMD EPYC)."]}}